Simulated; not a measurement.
{"material": "amorphous SiO₂/largely crystalline HfO₂ with an oxide layer of 75% U and 25% Al", "family": "dipole layers between amorphous silica and largely crystalline hafnia", "design": {"dopant": "U", "codopant": "Al", "share": 25}, "added_cations_1e14_per_cm2": {"Al": 1.81, "U": 5.44}, "method": "Learned potentials made this structure. NEP89 quenched the two films, and PET-MAD relaxed them, and then, with every mass set to 25 u, melted the middle of the stack at 5000 K, held it at 3200 K for 4.5 ps, cooled it to 1400 K in 9 ps and then to 100 K, and relaxed it. r²SCAN at 500 eV (PAW, Γ point, dipole correction) then relaxed it for up to 12 steps, towards 0.12 eV/Å. Atoms tagged 0 stayed where the potentials put them, and those tagged 2 moved as one body. The undoped stacks' and crystalline oxides' values were calculated beforehand in the DFT code, with the same PAW files. A threshold shift is the vacuum step of a blank, which is the same stack with a layer of HfO₂, less this stack's.", "check_against_measurements": "This method missed its check: for six elements, differences between mean shifts were 0.32 V off, where 0.25 was allowed and predicting no change gives 0.44. That supports a large change's direction, and not its size. The other quantities are unchecked. Measured with Al alone, in other stacks: +40 mV for each 10¹⁴/cm² (Suarez-Segovia et al., IEEE Electron Device Letters), and +0.12 V for 0.56 nm of its oxide (Zheng et al., IEEE Transactions on Electron Devices, 2022). No measured shift was compared for U.", "limits": "There is no silicon channel, gate metal or fixed charge, and the layer was put at the interface by hand. The potentials have no explicit long-range electrostatics. PET-MAD's energies favour large dipoles more than r²SCAN's do, so it probably exaggerates differences between layers. The slab's free faces can set its gap. The melt's height is fixed by an assumed volume for each oxide, which the added thickness mostly repeats.", "note": "This is one small glass. Its step scatters from glass to glass by 0.6 to 1.2 V, depending on the layer, so only the mean of many is a prediction. A state's shares are as the DFT code divides it among the atoms, and another division would give other shares.", "zero_of_the_shifts": "The blank only adds HfO₂ to HfO₂, which should shift nothing, yet its vacuum step lies 0.26 ± 0.05 V from that of the stack with no layer, for an unknown cause. So the zero of these shifts is unsure by about that much, and those from the blank were mostly more negative than the measured ones. This layer's mean shift is negative from the blank and positive from the stack with no layer, so the calculation doesn't show which way it moves a threshold.", "threshold_shift_of_all_cells_V": {"mean": -0.113, "standard_error": 0.063, "cells": 118, "mean_from_the_stack_with_no_layer": 0.161}, "r2SCAN": {"vacuum_step_hafnia_less_silica_eV": -0.573, "slab_gap_eV": 1.336, "highest_filled_state_shares": {"O": 0.95, "Si": 0.0, "Hf": 0.04, "Al": 0.0, "U": 0.0}, "lowest_empty_state_shares": {"O": 0.08, "Si": 0.0, "Hf": 0.0, "Al": 0.0, "U": 0.92}, "threshold_shift_V": -0.976, "largest_force_left_eV_per_angstrom": 0.045, "dopants": {"Al": {"effective_coordination_number": 3.98, "oxygen_bond_angstrom": 1.76, "share_of_its_oxygens_on_Si": 0.5, "share_of_its_oxygens_on_Hf": 0.25}, "U": {"effective_coordination_number": 4.56, "oxygen_bond_angstrom": 2.027, "share_of_its_oxygens_on_Si": 0.15, "share_of_its_oxygens_on_Hf": 0.62}}, "Si_O_Si_bridges": 41, "oxygens_on_one_Si": 14, "O_O_bonds": 0}, "structure_from_the_learned_potentials": {"cell_angstrom": [10.5, 10.5, 30.0], "elements": "O O Si O O O O O O O Si O O O Si Si O O Si Si O O Si Si O O Si O Si Si O Si Si Si Si Si O Si Si O Si O Si O O O O O Si O O O O O O Si O O O O O O O Si O O Si O O O O O Hf O O Hf O O O O O Hf Hf Hf O Hf O O O O Hf O O O Hf O O Hf Hf O O O O O O O Hf O O O Hf Hf Hf O O O O O O O O Hf O O O Hf Hf Hf O Hf O Hf O O Hf O O O O Hf Hf Hf O O Al O Al O O O U O O O O O O O O U O O O U O O O O U O U O U", "tags": "01011101001011010000100101111100011100000000010100001111011111011111100021121221221111222221221111221121121221112112212122112112122221121122122111111111111111111111111111111", "positions_angstrom": [[8.918, 8.432, 8.321], [3.064, 0.092, 12.131], [9.775, 1.052, 7.088], [7.8, 10.091, 10.078], [8.063, 7.449, 10.69], [5.361, 10.426, 10.97], [4.837, 8.443, 7.919], [9.9, 7.138, 12.793], [6.283, 1.078, 8.535], [0.777, 1.049, 6.5], [0.492, 3.044, 16.566], [5.702, 6.305, 5.491], [10.155, 8.519, 10.557], [5.0, 6.654, 9.935], [7.134, 6.383, 6.363], [1.41, 0.233, 12.399], [3.78, 4.45, 5.236], [2.109, 9.531, 5.375], [1.842, 8.138, 6.217], [5.511, 2.351, 7.89], [9.49, 3.092, 17.215], [2.535, 3.349, 7.19], [4.111, 5.93, 5.887], [9.385, 4.325, 10.306], [6.579, 3.515, 7.667], [1.086, 9.231, 12.86], [0.402, 1.612, 9.845], [3.467, 5.573, 11.811], [0.122, 8.277, 13.711], [8.669, 8.755, 9.86], [4.159, 5.885, 7.511], [8.142, 3.76, 7.389], [2.794, 3.078, 8.759], [8.895, 9.215, 16.005], [2.683, 4.188, 11.495], [9.608, 7.091, 11.202], [8.94, 2.442, 6.788], [2.239, 0.499, 6.073], [9.228, 8.556, 6.731], [8.087, 7.658, 5.961], [5.133, 6.892, 8.354], [8.111, 5.044, 6.364], [3.501, 2.99, 5.925], [4.367, 2.756, 8.958], [4.866, 2.257, 6.415], [10.3, 2.992, 10.443], [2.849, 6.98, 5.568], [8.254, 4.48, 11.464], [3.508, 9.333, 8.249], [3.264, 0.193, 7.355], [6.653, 6.576, 7.905], [2.259, 8.384, 7.786], [4.362, 7.425, 14.926], [10.173, 5.747, 10.469], [1.229, 1.371, 13.47], [3.965, 9.623, 11.175], [0.204, 7.961, 6.273], [2.45, 4.224, 9.857], [6.864, 1.912, 11.159], [5.75, 6.424, 12.643], [4.03, 8.163, 11.789], [0.612, 0.568, 11.042], [8.663, 4.085, 8.9], [6.609, 0.692, 10.15], [3.236, 9.652, 9.766], [9.354, 2.665, 13.111], [4.632, 6.664, 11.525], [1.843, 1.841, 9.17], [6.944, 0.661, 19.126], [9.102, 10.183, 6.478], [2.8, 1.732, 5.143], [9.939, 0.973, 8.708], [10.491, 8.163, 24.431], [8.906, 0.377, 21.311], [8.454, 2.896, 20.208], [6.99, 2.915, 24.433], [6.88, 5.326, 18.885], [1.743, 4.208, 24.805], [3.49, 1.44, 23.044], [3.628, 7.854, 20.05], [10.489, 9.414, 22.847], [3.491, 2.913, 24.431], [3.499, 4.542, 16.83], [10.285, 2.32, 20.875], [5.626, 3.776, 12.952], [10.5, 9.528, 20.285], [8.741, 1.769, 24.857], [3.49, 6.69, 23.045], [6.992, 6.69, 23.045], [8.739, 9.458, 24.805], [8.741, 5.577, 23.332], [5.435, 3.003, 20.138], [10.492, 6.692, 23.041], [1.74, 1.767, 24.855], [2.285, 0.14, 17.527], [2.997, 2.416, 19.231], [0.398, 3.627, 15.067], [8.599, 1.496, 18.177], [3.491, 8.164, 24.432], [5.24, 1.767, 24.857], [0.544, 3.924, 19.929], [10.288, 1.143, 19.3], [10.49, 1.441, 23.045], [3.572, 2.82, 11.84], [3.735, 5.224, 18.858], [5.241, 7.017, 24.857], [10.486, 5.87, 20.537], [6.99, 9.413, 22.849], [10.49, 4.164, 22.851], [4.291, 2.831, 17.118], [7.23, 9.835, 20.596], [5.313, 5.506, 14.396], [6.992, 8.162, 24.432], [1.772, 2.563, 21.571], [6.68, 1.723, 13.945], [5.236, 4.208, 24.806], [8.737, 4.21, 24.807], [0.552, 7.721, 20.649], [6.991, 1.44, 23.045], [6.317, 8.025, 20.146], [8.743, 7.017, 24.857], [5.24, 0.327, 23.332], [5.538, 0.379, 16.781], [5.172, 8.095, 17.571], [3.49, 4.164, 22.847], [5.223, 1.779, 18.532], [6.992, 4.196, 20.64], [1.739, 0.328, 23.33], [1.952, 5.511, 21.246], [5.24, 5.578, 23.333], [5.24, 9.458, 24.805], [8.739, 0.329, 23.332], [6.99, 4.162, 22.849], [5.22, 0.004, 21.198], [3.459, 9.729, 20.628], [1.739, 9.458, 24.803], [7.386, 8.657, 15.8], [8.931, 5.723, 16.364], [3.491, 9.412, 22.848], [10.491, 2.914, 24.433], [7.28, 4.567, 16.914], [1.74, 5.578, 23.333], [1.739, 7.017, 24.857], [8.651, 5.498, 21.228], [2.7, 7.737, 15.471], [3.86, 0.148, 18.812], [0.597, 2.987, 13.481], [5.127, 10.121, 14.083], [1.37, 4.09, 12.393], [6.964, 2.748, 17.639], [0.242, 6.281, 16.721], [1.705, 0.003, 21.212], [5.463, 5.426, 16.592], [8.716, 9.019, 19.6], [3.71, 1.904, 14.618], [2.926, 9.384, 16.09], [3.586, 4.755, 14.862], [8.865, 0.148, 16.752], [2.262, 6.667, 16.841], [7.542, 3.248, 12.955], [9.582, 9.218, 14.504], [1.442, 4.25, 17.208], [1.317, 9.523, 18.701], [4.688, 1.606, 13.143], [10.243, 6.095, 18.6], [7.109, 4.533, 14.858], [1.218, 1.621, 16.767], [5.343, 5.55, 21.117], [5.155, 6.723, 19.335], [1.116, 7.431, 14.711], [2.791, 3.808, 20.462], [9.917, 8.193, 16.781], [5.324, 9.209, 15.888]]}, "structure_after_r2SCAN": {"cell_angstrom": [10.5, 10.5, 30.0], "elements": "O O Si O O O O O O O Si O O O Si Si O O Si Si O O Si Si O O Si O Si Si O Si Si Si Si Si O Si Si O Si O Si O O O O O Si O O O O O O Si O O O O O O O Si O O Si O O O O O Hf O O Hf O O O O O Hf Hf Hf O Hf O O O O Hf O O O Hf O O Hf Hf O O O O O O O Hf O O O Hf Hf Hf O O O O O O O O Hf O O O Hf Hf Hf O Hf O Hf O O Hf O O O O Hf Hf Hf O O Al O Al O O O U O O O O O O O O U O O O U O O O O U O U O U", "tags": "01011101001011010000100101111100011100000000010100001111011111011111100021121221221111222221221111221121121221112112212122112112122221121122122111111111111111111111111111111", "positions_angstrom": [[8.918, 8.432, 8.321], [3.159, 0.152, 12.069], [9.775, 1.052, 7.088], [7.868, 10.115, 10.088], [8.161, 7.479, 10.737], [5.391, 10.329, 10.88], [4.837, 8.443, 7.919], [10.105, 7.134, 12.748], [6.283, 1.078, 8.535], [0.777, 1.049, 6.5], [0.806, 3.052, 16.537], [5.702, 6.305, 5.491], [10.242, 8.545, 10.502], [5.031, 6.681, 9.939], [7.134, 6.383, 6.363], [1.517, 0.27, 12.38], [3.78, 4.45, 5.236], [2.109, 9.531, 5.375], [1.842, 8.138, 6.217], [5.511, 2.351, 7.89], [9.803, 3.095, 17.178], [2.535, 3.349, 7.19], [4.111, 5.93, 5.887], [9.441, 4.349, 10.272], [6.579, 3.515, 7.667], [1.252, 9.233, 12.751], [0.42, 1.616, 9.835], [3.549, 5.568, 11.808], [0.359, 8.266, 13.652], [8.731, 8.769, 9.863], [4.159, 5.885, 7.511], [8.142, 3.76, 7.389], [2.794, 3.078, 8.759], [9.198, 9.193, 15.984], [2.798, 4.175, 11.465], [9.727, 7.118, 11.172], [8.94, 2.442, 6.788], [2.239, 0.499, 6.073], [9.228, 8.556, 6.731], [8.087, 7.658, 5.961], [5.133, 6.892, 8.354], [8.111, 5.044, 6.364], [3.501, 2.99, 5.925], [4.367, 2.756, 8.958], [4.866, 2.257, 6.415], [10.341, 3.014, 10.402], [2.849, 6.98, 5.568], [8.34, 4.476, 11.467], [3.508, 9.333, 8.249], [3.264, 0.193, 7.355], [6.653, 6.576, 7.905], [2.259, 8.384, 7.786], [4.641, 7.465, 14.918], [10.235, 5.768, 10.41], [1.37, 1.353, 13.507], [3.978, 9.581, 11.156], [0.204, 7.961, 6.273], [2.482, 4.238, 9.843], [6.759, 1.832, 11.222], [5.85, 6.441, 12.61], [4.06, 8.155, 11.83], [0.64, 0.621, 11.072], [8.663, 4.085, 8.9], [6.62, 0.646, 10.122], [3.208, 9.595, 9.772], [9.548, 2.669, 13.156], [4.694, 6.671, 11.532], [1.864, 1.829, 9.163], [7.287, 0.651, 19.055], [9.102, 10.183, 6.478], [2.8, 1.732, 5.143], [9.939, 0.973, 8.708], [10.892, 8.188, 24.343], [9.299, 0.41, 21.215], [8.854, 2.907, 20.097], [7.392, 2.94, 24.345], [7.279, 5.32, 18.79], [2.145, 4.233, 24.717], [3.892, 1.464, 22.955], [4.045, 7.84, 19.981], [10.89, 9.439, 22.759], [3.892, 2.938, 24.343], [3.823, 4.456, 16.837], [10.679, 2.327, 20.811], [5.778, 3.779, 13.005], [10.882, 9.55, 20.188], [9.142, 1.794, 24.769], [3.892, 6.715, 22.957], [7.393, 6.714, 22.957], [9.14, 9.483, 24.717], [9.142, 5.602, 23.244], [5.856, 3.029, 20.057], [10.893, 6.717, 22.953], [2.141, 1.792, 24.767], [2.638, 0.199, 17.481], [3.409, 2.409, 19.23], [0.678, 3.71, 15.066], [8.953, 1.48, 18.15], [3.892, 8.189, 24.344], [5.642, 1.792, 24.769], [0.988, 3.93, 19.862], [10.699, 1.181, 19.219], [10.891, 1.466, 22.956], [3.738, 2.843, 11.757], [4.064, 5.199, 18.812], [5.642, 7.042, 24.769], [10.884, 5.883, 20.443], [7.391, 9.438, 22.76], [10.891, 4.19, 22.763], [4.582, 2.718, 17.042], [7.612, 9.833, 20.53], [5.54, 5.483, 14.365], [7.393, 8.187, 24.344], [2.166, 2.576, 21.525], [6.976, 1.748, 13.964], [5.638, 4.233, 24.718], [9.138, 4.234, 24.719], [0.926, 7.732, 20.499], [7.392, 1.465, 22.957], [6.717, 8.022, 20.068], [9.144, 7.042, 24.769], [5.642, 0.352, 23.244], [5.873, 0.326, 16.66], [5.49, 8.062, 17.513], [3.892, 4.189, 22.759], [5.576, 1.773, 18.522], [7.419, 4.22, 20.572], [2.141, 0.353, 23.242], [2.347, 5.554, 21.16], [5.642, 5.603, 23.245], [5.641, 9.483, 24.717], [9.14, 0.354, 23.244], [7.392, 4.188, 22.761], [5.613, 0.035, 21.105], [3.867, 9.719, 20.579], [2.14, 9.483, 24.715], [7.666, 8.67, 15.783], [9.218, 5.7, 16.273], [3.892, 9.437, 22.76], [10.892, 2.938, 24.345], [7.592, 4.525, 16.866], [2.141, 5.603, 23.245], [2.141, 7.042, 24.769], [9.048, 5.519, 21.13], [2.958, 7.765, 15.452], [4.229, 0.123, 18.747], [0.776, 2.981, 13.503], [5.324, 10.221, 13.925], [1.493, 4.046, 12.363], [7.284, 2.699, 17.542], [0.532, 6.206, 16.609], [2.109, 0.01, 21.1], [5.758, 5.357, 16.569], [9.094, 9.082, 19.481], [3.98, 1.987, 14.406], [3.259, 9.414, 16.04], [3.807, 4.807, 14.887], [9.22, 0.122, 16.727], [2.498, 6.695, 16.797], [7.725, 3.243, 12.993], [9.83, 9.199, 14.463], [1.77, 4.228, 17.198], [1.635, 9.549, 18.556], [4.931, 1.563, 12.953], [10.578, 6.049, 18.497], [7.399, 4.579, 14.784], [1.536, 1.634, 16.667], [5.753, 5.598, 21.001], [5.548, 6.73, 19.225], [1.412, 7.459, 14.623], [3.193, 3.831, 20.444], [10.208, 8.117, 16.704], [5.608, 9.198, 15.792]]}, "run_times": ["melt and quench of 2 cells with the learned potential PET-MAD, 64 runs (173 atoms): 2,999 to 6,741 s each on 4 vCPUs (AMD EPYC, Intel Xeon).", "r²SCAN relaxation, 126 runs (173 atoms): 633 to 6,068 s each on 16 vCPUs (AMD EPYC, Intel Xeon).", "HSE06 single point, 4 runs (173 atoms): 687 to 966 s each on 16 vCPUs (AMD EPYC, Intel Xeon)."]}